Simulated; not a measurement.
{"formula": "YHfZr2P4", "space_group": "P2/m", "property": "orbital make-up of the electronic states", "method": {"name": "r²SCAN, with Löwdin's projections of the states", "program": "our DFT code", "known_error": "In our tests on 61 crystals, our DFT code and VASP agreed within 0.05 eV on a centre and 1 point on a share nine times in ten, but another choice of orbitals often changes a share by 10 to 60% of itself, and typically moves a centre by 0.1 eV, or by 0.3 for an early metal's d and 0.7 for a metal's p."}, "notes": ["Our DFT code projects the states on free atoms' orbitals, made orthogonal by Löwdin's method, and our own script averages over energy, so counts and shares are approximate.", "A shell's centre is the mean energy of the middle 80% of its filled states, over all its element's atoms, and its marks are the means around their 10% and 90% points. Its count includes its share of the bonds, so a formally empty shell has one too.", "Energies are from the Fermi level, and states are counted down to −17 eV. A shell may have gaps between its marks, so its centre is a mean and needn't be a level. Weight in a distant band can pull a mark far out, and the centre too.", "Densities of states are of both spins, and are converged to about 5%, except beside narrow peaks and in dips. Those at the Fermi level are averaged over about 0.1 eV, so beside a steep edge they take in its tail.", "The rest of the states lies in shells that aren't named, such as most elements' outer s, or in no orbital, as between the atoms. Most metals' empty p shells aren't projected on, so their neighbours' counts and shares take in part of that weight.", "The d shell of Y is wide enough to take in part of the neighbours' states, so its weight in the filled states and at the Fermi level can be too high.", "These states are calculated without spin–orbit coupling, which would split Hf 5d."], "structure": {"cell": {"a": 6.565, "b": 3.783, "c": 6.567, "beta": 109.28}, "sites": [["Y", "1a", 0, 0, 0], ["Hf", "1e", 0.5, 0.5, 0], ["Zr", "1f", 0, 0.5, 0.5], ["Zr", "1g", 0.5, 0, 0.5], ["P", "2m", 0.2578, 0, 0.7488], ["P", "2n", 0.261, 0.5, 0.2575]], "relaxed_in": "r²SCAN", "starting_structure": "a calculated one from the Alexandria database"}, "values": {"filled_shells": {"Y 4d": {"electrons_per_atom": 2.2, "centre_eV": null, "lower_mark_eV": null, "upper_mark_eV": -1.1}, "Hf 5d": {"electrons_per_atom": 3.0, "centre_eV": null, "lower_mark_eV": null, "upper_mark_eV": -0.7}, "Zr 4d": {"electrons_per_atom": 3.0, "centre_eV": -3.48, "lower_mark_eV": null, "upper_mark_eV": -0.5}, "P 3p": {"electrons_per_atom": 3.8, "centre_eV": -3.94, "lower_mark_eV": -5.5, "upper_mark_eV": -2.3}}, "states_at_the_fermi_level_per_eV_per_atom": 0.4, "mean_states_per_eV_per_atom_in_ranges_from_the_fermi_level": {"−1.5 to 0 eV": 0.24, "−0.3 to 0 eV": 0.35, "0 to 0.3 eV": 0.41, "0 to 1.5 eV": 0.57}, "shares_at_the_fermi_level_percent": {"Zr 4d": 52, "Hf 5d": 17, "P 3p": 15, "Y 4d": 9, "the rest": 7}, "states_at_the_fermi_level_per_eV_per_atom_of_its_element": {"Y 4d": 0.27, "Hf 5d": 0.55, "Zr 4d": 0.82, "P 3p": 0.12}}, "ground_state": {"method": "r²SCAN", "program": "our DFT code", "energy_above_hull_meV_per_atom": 56, "magnetic_order": "none"}, "notes_on_the_results": {"notes": ["Part of Y 4d lies far down, among the s bands, which pull its lower mark down to −10.4 eV, and can pull its centre too, which comes out at −4.10 eV, so neither is given as a value.", "Part of Hf 5d lies far down, among the s bands, which pull its lower mark down to −9.3 eV, and can pull its centre too, which comes out at −3.87 eV, so neither is given as a value.", "Part of Zr 4d lies far down, among the s bands, which pull its lower mark down to −8.4 eV, so that isn't given as a value.", "Within 1.5 eV of the Fermi level the density of states, per eV and atom and averaged over about 0.1 eV, is highest (0.80) at +1.35 eV. Within 1.5 eV of the Fermi level it is lowest (0.12) at the lower end of that range."]}, "run_times": {"this_property": ["Our DFT code, r²SCAN single point with density of states (8 atoms, 324 k-points, 2,057-point k-mesh for the density of states): 32 s on 16 vCPUs (AMD EPYC)."]}}